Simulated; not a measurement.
{"formula": "Ba2Pd4AgGe3", "space_group": "P-4m2", "property": "relaxed structure and formation energy", "method": {"name": "r²SCAN", "program": "dft", "known_error": "On alloys and other crystals with few anions or none in our tests, it missed measured formation enthalpies by 0.05 eV per atom and volumes by 1.5% on average. Its competing phases and elements may have used any of our builds. Put on one zero, their energies agreed within 0.13 meV per atom in nine of ten, but about one magnetic run in fifty ended in another state."}, "notes": ["A learned potential took the relaxation's first steps, and DFT finished it. No distortion of lower symmetry was looked for, except any that an order of spins or orbitals brings, so the crystal may be unstable against one.", "The hull is built from a list of measured and predicted phases of these elements, in the same method. Most of those were relaxed by a learned potential and then loosely by DFT, which in a few left the potential's cell as it was.", "In our tests the cohesive energies of 22 transition metals missed by 0.4 eV per atom on average, and a compound carries its elements' errors in proportion.", "The states at the Fermi level are averaged over about 0.1 eV.", "A label such as Pd1 counts that element's sites, in the structure's order.", "The formation energy is relative to bcc Ba, fcc Pd (ferromagnetic in r²SCAN, unlike the real metal; the moments lower that metal by about 10 meV per Pd atom), fcc Ag and diamond Ge.", "Our list of phases has no other structure of this formula, so none was compared."], "structure": {"cell": {"a": 4.533, "c": 10.41}, "sites": [["Ba", "2g", 0, 0.5, 0.2527], ["Pd", "1a", 0, 0, 0], ["Pd", "1b", 0.5, 0.5, 0], ["Pd", "2g", 0, 0.5, 0.6404], ["Ag", "1c", 0.5, 0.5, 0.5], ["Ge", "1d", 0, 0, 0.5], ["Ge", "2g", 0, 0.5, 0.8873]], "relaxed_in": "r²SCAN", "before_relaxation": {"source": "a calculated one from the Alexandria database", "space_group": "P-4m2", "cell": {"a": 4.566, "c": 10.526}, "sites": [["Ba", "2g", 0, 0.5, 0.2522], ["Pd", "1a", 0, 0, 0], ["Pd", "1b", 0.5, 0.5, 0], ["Pd", "2g", 0, 0.5, 0.6417], ["Ag", "1c", 0.5, 0.5, 0.5], ["Ge", "1d", 0, 0, 0.5], ["Ge", "2g", 0, 0.5, 0.8873]]}}, "values": {"formation_energy_eV_per_atom": -0.599, "energy_above_hull_meV_per_atom": 63, "cohesive_energy_eV_per_atom": 4.1, "band_gap_eV": 0.0, "states_at_fermi_level_per_eV_per_atom": 0.5, "unenhanced_sommerfeld_coefficient_mJ_per_K2_per_mol_of_atoms": 1.17, "density_g_per_cm3": 7.96, "volume_Å3_per_atom": 21.39, "magnetic_order": "none", "dimensions_of_bonding": 3, "is_polar": false, "nearest_neighbours_Å": {"Pd–Ge": 2.55, "Pd–Ag": 2.7, "Ba–Pd": 3.39}, "neighbours": {"Ba": "8 Pd (4 at 3.39 and 4 at 3.47 Å), 2 Ag at 3.43 Å and 6 Ge (2 at 3.43 and 4 at 3.52 Å) [1 more Ge at 3.80 Å]", "Pd1 and Pd2": "4 Ge at 2.55 Å, 4 Pd at 3.21 Å and 4 Ba at 3.47 Å", "Pd3": "3 Ge (1 at 2.57 and 2 at 2.70 Å), 2 Ag at 2.70 Å and 4 Ba at 3.39 Å", "Ag": "4 Pd at 2.70 Å, 4 Ge at 3.21 Å and 4 Ba at 3.43 Å [distorted cuboctahedron]", "Ge1": "4 Pd at 2.70 Å, 4 Ag at 3.21 Å and 4 Ba at 3.43 Å [distorted cuboctahedron]", "Ge2": "5 Pd (4 at 2.55 and 1 at 2.57 Å) and 4 Ba at 3.52 Å [1 more Ba at 3.80 Å]"}, "shortest_distances_of_other_pairs_Å": {"Ge–Ge": 3.97}, "lowest_mixture_of_other_formulas": [{"formula": "BaPd5Ge3", "space_group": "Cmcm", "share_of_atoms": 0.45, "formation_energy_eV_per_atom": -0.649, "structure_is_from": "Alexandria"}, {"formula": "BaPdGe", "space_group": "P2_13", "share_of_atoms": 0.45, "formation_energy_eV_per_atom": -0.822, "structure_is_by_analogy": true}, {"formula": "Ag", "share_of_atoms": 0.1}], "energy_above_that_mixture_meV_per_atom": 63}, "notes_on_the_results": {"notes": ["No lower state came from starting with parallel spins."]}, "run_times": {"relaxation_and_ground_state": ["The learned potential PET-MAD, first guess at the structure, which DFT may not use (10 atoms): 10 s on 4 vCPUs (AMD EPYC).", "r²SCAN single point, 5 runs (10 atoms): from 16 s (75 k-points, spin-polarised) to 48 s (432 k-points) on 4 vCPUs (AMD EPYC), summing to 2.5 min.", "r²SCAN relaxation, 2 runs (10 atoms): 15 s (192 k-points, 6 steps) and 20 s (432 k-points, 5 steps) on 16 vCPUs (AMD EPYC).", "r²SCAN single point with band energies (10 atoms, 216 k-points, bands at 121 k-points): 19 s on 16 vCPUs (AMD EPYC).", "Together these used 25 vCPU-minutes."]}}